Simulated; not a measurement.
{"property": "hyperfine couplings of a paramagnetic defect, as ESR and ENDOR would see them", "host": "cubic BN", "formula": "BN", "defect": "an interstitial B", "symbol": "B_i", "charge": 0, "spin_S": "1/2", "method": "Every coupling is calculated by DFT, and not measured, in the plane-wave PAW program VASP 6.6.1 (a patched build), with the tensors as in Szász, Hornos, Marsman and Gali (Phys. Rev. B 88, 075202). Each is under its method's name: the screened hybrid HSE06; DD-PBE0, an unscreened hybrid with a share of 1/ε∞ = 0.224 of exact exchange (with ε∞ from r²SCAN in our DFT code); the meta-GGA r²SCAN; or the GGA PBEsol. With less exact exchange a trapped carrier tends to spread further. The cell has 216 sites, on r²SCAN's lattice from our DFT code, with the Γ point alone, a cutoff of 400 eV and the PAW files B and N. The starting structure and the spin came from an earlier search over sites, shapes and spins, in r²SCAN and HSE06 in our DFT code. HSE06 relaxed it at that spin, aiming at forces under 0.05 eV/Å. Each method was then made self-consistent at that one structure and spin, from HSE06's orbitals. The contact term includes VASP's perturbative term for the core's polarisation at B and N, which VASP finds with a GGA's potential in every method. The calculation is scalar-relativistic, with no spin–orbit coupling, and so has no g shift and no orbital term. It has no vibrations either. Nuclear spins, moments and abundances are from EasySpin's table, after Stone (IAEA INDC(NDS)-0658 and 0650).", "lab_check": "For nuclei other than transition-metal guests' own, the method passed its check against 73 measured couplings of 45 centres: HSE06's median error in a coupling's size was 7%, with 65 within 30%. DD-PBE0's was 7%, r²SCAN's 10% and PBEsol's 19%. HSE06's median error in 16 measured quadrupole couplings' sizes was 8%, and 58 of 71 centres had the point group of their source's model. Signs weren't checked, and many of the measured values were read from abstracts or from others' tables. Another 8 measured centres have no finished calculation.", "known_error": "In tests in HSE06 on a few centres, the largest coupling of the atom with the most spin changed by up to 7% in a cell twice as large (5 centres, in SiC, AlN, Si₃N₄ and HfO₂), by up to 3% with a higher cutoff and finer grids (9 centres), and by under 1% when relaxed further (10). In the first two of those tests, weaker couplings changed by up to 11% and 6%. All of those were at the Γ point. For five more centres in smaller cells of InGaZnO₄, In₂O₃ and ZnO, three of them at a mean-value point, the higher cutoff and finer grids changed none by over 4%. In narrower gaps the spin reaches further, and the errors are larger: for Se⁺ in Si, in PBEsol, 512 sites on a mesh changed the nearest Si's coupling by about 20%, and a weaker one by over a factor of two. Each PAW file was tested on a few small radicals or free ions, against all-electron X2C in PySCF in the same functional, with the coupling's operator by our own code. Each isotope below has VASP's error in a for the worst test with s-like spin, and for the worst with pure p or d spin, whose a comes from polarisation alone, where there was such a test. Those errors are percentages of the all-electron HSE06 value, and a positive one lies on the side away from zero. With p or d spin, much of r²SCAN's and PBEsol's difference from HSE06 in a is this error in the core's treatment, so b and the atoms' spins compare the functionals more fairly. The field gradients weren't tested in that way. Quadrupole couplings of B, Zn, Ga, Ge and In may be somewhat off. Searching 47 defects again, with three times the random moves, found a state that was over 0.1 eV lower at 5 of their 154 stable charges (3%), all in oxides.", "definitions": "Couplings are for H = S·A·I, with the state's whole spin S, and include the sign of the isotope's magnetic moment. The isotropic part a is the contact term. The axial part b is half of the dipolar principal value of largest size, so an axial tensor has a + 2b along its axis and a − b across it. At g = 2, 28.0 MHz splits a line by 1 mT. Vzz is the electric field gradient's principal value of largest size, and η is |Vxx − Vyy|/|Vzz|. In the methods other than HSE06, b and Vzz are from the principal values whose axes lie nearest to HSE06's. An atom's spin is the net spin, in electrons, of all the space that is nearer to it than to any other atom, so a vacancy's is shared among its neighbours. The parts by angular momentum are those within its PAW sphere, which misses much of a diffuse orbital and can take in some of a neighbour's. Places are in Å from the defect's middle. They and the axes are in the Cartesian frame of the primitive cell below. A small v is a vacancy.", "structure_in_HSE06": {"in_words": "One B lies 0.58 Å from a 4-fold site of N, with 1 N at 1.28 Å and 2 B at 1.55 Å. Of the host's other atoms, these have drawn apart: N–B from 1.56 to 2.33 Å and N–B from 1.56 to 2.33 Å.", "atoms_as_element_x_y_z_spin": ["B 0.00 0.00 0.00 0.10", "N -1.28 0.00 0.00 0.47", "B 0.54 -1.03 1.03 0.13", "B 0.54 1.03 -1.03 0.13", "B -1.71 0.96 0.96 0.00", "B -1.71 -0.96 -0.96 0.00"]}, "spin_on_all_atoms_by_element": {"HSE06": {"B": 0.41, "N": 0.59}, "DD-PBE0": {"B": 0.41, "N": 0.59}, "r²SCAN": {"B": 0.41, "N": 0.59}, "PBEsol": {"B": 0.44, "N": 0.56}}, "isotopes": {"¹¹B": {"I": "3/2", "γ/2π_MHz/T": 13.663, "Q_barn": 0.04059, "natural_abundance_percent": 80.1, "tests_on_radicals": {"with s-like spin": {"all_electron_a_in_HSE06_MHz": 375, "VASP's_error_percent": {"HSE06": 1, "r²SCAN": 2, "PBEsol": 4}}, "with pure p spin": {"all_electron_a_in_HSE06_MHz": -22.0, "VASP's_error_percent": {"HSE06": 99, "r²SCAN": -81, "PBEsol": 5}}, "VASP's_error_in_b_in_HSE06_percent": 2}}, "¹⁴N": {"I": "1", "γ/2π_MHz/T": 3.078, "Q_barn": 0.02044, "natural_abundance_percent": 99.632, "tests_on_radicals": {"with s-like spin": {"all_electron_a_in_HSE06_MHz": 127, "VASP's_error_percent": {"HSE06": 2, "r²SCAN": 13, "PBEsol": 5}}, "with pure p spin": {"all_electron_a_in_HSE06_MHz": 26.2, "VASP's_error_percent": {"HSE06": 6, "r²SCAN": 67, "PBEsol": 22}}, "VASP's_error_in_b_in_HSE06_percent": 3}}}, "about_the_shells": "No symmetry was imposed on the runs. The approximate point group has those of the crystal's operations that keep the nearby atoms within 0.07 Å (0.2 Å in a flexible network, if its bonds match), and the main spins and their couplings within 15%, in HSE06 or on a mesh if one was run. Spins and tensors are averaged over it, since the supercell and its k-point often have less symmetry than the defect. Where they split like nuclei by more than that, the group found is too low. A shell is the nuclei of one element that lie about as far from the defect's middle and whose principal values match within about 5% of the largest, by symmetry or by chance. Its values are their mean, and its place, neighbours and axis are those of one of them. Only the defect's own atoms, those with the most spin and the most strongly coupled are given, and none that lies nearly as close to the defect's image in the next cell. The values are for one frozen structure, whose spin can be gathered on fewer atoms than ESR finds. A real centre that hops or tunnels between like distortions shows their average, and one on another of the host's sites may differ.", "approximate_point_group": "C2v", "shells": [{"nucleus": "¹¹B", "count": 1, "role": "the defect's own", "place_Å": "0.00 0.00 0.00", "from_the_nearest_atom_with_the_most_spin_Å": 1.28, "neighbours": "1 N at 1.28 Å and 2 B at 1.55 Å", "spin_on_each_atom": {"HSE06": 0.1, "DD-PBE0": 0.101, "r²SCAN": 0.094, "PBEsol": 0.118}, "spin_in_its_sphere_in_HSE06": {"s": -0.004, "p": 0.096}, "isotropic_a_MHz": {"HSE06": -47.3, "DD-PBE0": -46.1, "r²SCAN": -45.5, "PBEsol": -29.2}, "core's_part_of_a_in_HSE06_MHz": -19.4, "axial_b_MHz": {"HSE06": 17.2, "DD-PBE0": 17.3, "r²SCAN": 17.3, "PBEsol": 17.2}, "principal_values_in_HSE06_MHz": [-68.4, -60.6, -12.8], "axis_of_b_in_HSE06": "0.00 -0.71 0.71", "quadrupole_coupling_eQVzz/h_MHz": {"HSE06": 6.56, "DD-PBE0": 6.55, "r²SCAN": 6.6, "PBEsol": 6.21}, "η_in_HSE06": 0.04}, {"nucleus": "¹¹B", "count": 2, "place_Å": "0.54 -1.03 1.03", "from_the_nearest_atom_with_the_most_spin_Å": 2.33, "neighbours": "3 N at 1.54 to 1.57 Å and 1 B at 1.55 Å", "spin_on_each_atom": {"HSE06": 0.134, "DD-PBE0": 0.134, "r²SCAN": 0.137, "PBEsol": 0.131}, "spin_in_its_sphere_in_HSE06": {"s": 0.022, "p": 0.108}, "isotropic_a_MHz": {"HSE06": 94.9, "DD-PBE0": 93.9, "r²SCAN": 102, "PBEsol": 81.6}, "core's_part_of_a_in_HSE06_MHz": -18.2, "axial_b_MHz": {"HSE06": 16.0, "DD-PBE0": 16.0, "r²SCAN": 16.6, "PBEsol": 15.4}, "principal_values_in_HSE06_MHz": [127, 79.3, 78.6], "axis_of_b_in_HSE06": "0.54 -0.59 0.59", "quadrupole_coupling_eQVzz/h_MHz": {"HSE06": -1.69, "DD-PBE0": -1.69, "r²SCAN": -1.81, "PBEsol": -1.66}, "η_in_HSE06": 0.21}, {"nucleus": "¹⁴N", "count": 1, "role": "the one with the most spin in HSE06", "place_Å": "-1.28 0.00 0.00", "neighbours": "3 B at 1.28 to 1.43 Å", "spin_on_each_atom": {"HSE06": 0.472, "DD-PBE0": 0.468, "r²SCAN": 0.467, "PBEsol": 0.419}, "spin_in_its_sphere_in_HSE06": {"s": 0.013, "p": 0.357}, "isotropic_a_MHz": {"HSE06": 20.0, "DD-PBE0": 18.7, "r²SCAN": 32.0, "PBEsol": 9.94}, "core's_part_of_a_in_HSE06_MHz": -28.9, "axial_b_MHz": {"HSE06": 28.7, "DD-PBE0": 28.5, "r²SCAN": 28.6, "PBEsol": 25.2}, "principal_values_in_HSE06_MHz": [77.3, -9.03, -8.4], "axis_of_b_in_HSE06": "0.00 -0.71 0.71", "quadrupole_coupling_eQVzz/h_MHz": {"HSE06": -2.6, "DD-PBE0": -2.57, "r²SCAN": -2.53, "PBEsol": -2.31}, "η_in_HSE06": 0.38}, {"nucleus": "¹¹B", "count": 2, "place_Å": "-1.71 0.96 0.96", "from_the_nearest_atom_with_the_most_spin_Å": 1.43, "neighbours": "4 N at 1.43 to 1.60 Å", "spin_on_each_atom": {"HSE06": -0.004, "DD-PBE0": -0.004, "r²SCAN": -0.006, "PBEsol": 0.0}, "spin_in_its_sphere_in_HSE06": {"s": -0.003, "p": -0.011}, "isotropic_a_MHz": {"HSE06": -12.9, "DD-PBE0": -12.5, "r²SCAN": -15.4, "PBEsol": -8.82}, "core's_part_of_a_in_HSE06_MHz": 1.85, "axial_b_MHz": {"HSE06": 2.42, "DD-PBE0": 2.41, "r²SCAN": 2.28, "PBEsol": 2.25}, "principal_values_in_HSE06_MHz": [-15.9, -14.7, -8.04], "axis_of_b_in_HSE06": "-0.32 0.67 0.67", "quadrupole_coupling_eQVzz/h_MHz": {"HSE06": 0.69, "DD-PBE0": 0.69, "r²SCAN": 0.73, "PBEsol": 0.68}, "η_in_HSE06": 0.49}, {"nucleus": "¹⁴N", "count": 4, "place_Å": "-2.48 0.00 1.88", "from_the_nearest_atom_with_the_most_spin_Å": 2.23, "neighbours": "4 B at 1.52 to 1.58 Å", "spin_on_each_atom": {"HSE06": 0.019, "DD-PBE0": 0.019, "r²SCAN": 0.019, "PBEsol": 0.019}, "spin_in_its_sphere_in_HSE06": {"s": 0.003, "p": 0.012}, "isotropic_a_MHz": {"HSE06": 8.8, "DD-PBE0": 8.79, "r²SCAN": 9.23, "PBEsol": 8.84}, "core's_part_of_a_in_HSE06_MHz": -0.79, "axial_b_MHz": {"HSE06": 1.19, "DD-PBE0": 1.18, "r²SCAN": 1.22, "PBEsol": 1.13}, "principal_values_in_HSE06_MHz": [11.2, 7.65, 7.58], "axis_of_b_in_HSE06": "-0.63 -0.10 0.77", "quadrupole_coupling_eQVzz/h_MHz": {"HSE06": -0.8, "DD-PBE0": -0.8, "r²SCAN": -0.81, "PBEsol": -0.77}, "η_in_HSE06": 0.51}, {"nucleus": "¹¹B", "count": 4, "place_Å": "2.17 0.91 -2.75", "from_the_nearest_atom_with_the_most_spin_Å": 4.51, "neighbours": "4 N at 1.52 to 1.57 Å", "spin_on_each_atom": {"HSE06": 0.005, "DD-PBE0": 0.005, "r²SCAN": 0.005, "PBEsol": 0.006}, "spin_in_its_sphere_in_HSE06": {"s": 0.001, "p": 0.003}, "isotropic_a_MHz": {"HSE06": 5.22, "DD-PBE0": 5.28, "r²SCAN": 5.95, "PBEsol": 5.95}, "core's_part_of_a_in_HSE06_MHz": -0.34, "axial_b_MHz": {"HSE06": 0.69, "DD-PBE0": 0.7, "r²SCAN": 0.73, "PBEsol": 0.76}, "principal_values_in_HSE06_MHz": [6.61, 4.64, 4.42], "axis_of_b_in_HSE06": "0.60 0.54 -0.58", "quadrupole_coupling_eQVzz/h_MHz": {"HSE06": 0.23, "DD-PBE0": 0.23, "r²SCAN": 0.23, "PBEsol": 0.21}, "η_in_HSE06": 0.66}, {"nucleus": "¹¹B", "count": 4, "place_Å": "-3.33 -0.90 -2.75", "from_the_nearest_atom_with_the_most_spin_Å": 3.55, "neighbours": "4 N at 1.52 to 1.57 Å", "spin_on_each_atom": {"HSE06": 0.005, "DD-PBE0": 0.005, "r²SCAN": 0.005, "PBEsol": 0.005}, "spin_in_its_sphere_in_HSE06": {"s": 0.001, "p": 0.003}, "isotropic_a_MHz": {"HSE06": 4.44, "DD-PBE0": 4.48, "r²SCAN": 5.31, "PBEsol": 4.84}, "core's_part_of_a_in_HSE06_MHz": -0.51, "axial_b_MHz": {"HSE06": 0.8, "DD-PBE0": 0.8, "r²SCAN": 0.86, "PBEsol": 0.83}, "principal_values_in_HSE06_MHz": [6.03, 3.68, 3.6], "axis_of_b_in_HSE06": "0.55 0.54 0.63", "quadrupole_coupling_eQVzz/h_MHz": {"HSE06": 0.26, "DD-PBE0": 0.26, "r²SCAN": 0.27, "PBEsol": 0.25}, "η_in_HSE06": 0.58}, {"nucleus": "¹¹B", "count": 2, "place_Å": "-3.34 -0.92 0.92", "from_the_nearest_atom_with_the_most_spin_Å": 2.43, "neighbours": "4 N at 1.54 to 1.58 Å", "spin_on_each_atom": {"HSE06": 0.001, "DD-PBE0": 0.001, "r²SCAN": 0.001, "PBEsol": 0.001}, "spin_in_its_sphere_in_HSE06": {"s": 0.001}, "isotropic_a_MHz": {"HSE06": 3.5, "DD-PBE0": 3.54, "r²SCAN": 3.61, "PBEsol": 4.26}, "core's_part_of_a_in_HSE06_MHz": 0.11, "axial_b_MHz": {"HSE06": 1.07, "DD-PBE0": 1.06, "r²SCAN": 1.05, "PBEsol": 1.0}, "principal_values_in_HSE06_MHz": [5.63, 2.52, 2.34], "axis_of_b_in_HSE06": "0.91 0.30 -0.30", "quadrupole_coupling_eQVzz/h_MHz": {"HSE06": -0.25, "DD-PBE0": -0.25, "r²SCAN": -0.25, "PBEsol": -0.24}, "η_in_HSE06": 0.72}], "agreement_between_methods": {"about": "Each is against HSE06. The overlap is 1 − Σ|s − s′|/Σ(|s| + |s′|) over all atoms, and is 1 where their spins are the same. The counts and the mean are over the shells above that have a principal value of 5 MHz or more in HSE06, and the mean is of the changes' sizes, in the principal value whose axis lies nearest to that of HSE06's largest. DD-PBE0 has nearly HSE06's share of exact exchange in this host, so their agreement is little test.", "DD-PBE0": {"overlap_of_the_atoms'_spins": 1.0, "shells_with_the_same_sign_of_a": "8 of 8", "same_strongest_shell": true, "mean_change_in_the_largest_principal_value_percent": 1}, "r²SCAN": {"overlap_of_the_atoms'_spins": 0.98, "shells_with_the_same_sign_of_a": "8 of 8", "same_strongest_shell": true, "mean_change_in_the_largest_principal_value_percent": 9}, "PBEsol": {"overlap_of_the_atoms'_spins": 0.94, "shells_with_the_same_sign_of_a": "8 of 8", "same_strongest_shell": true, "mean_change_in_the_largest_principal_value_percent": 15}}, "host_crystal": {"space_group": "F-43m", "primitive_cell_Å": ["1.8049 -1.8049 0.0000", "-1.8049 0.0000 -1.8049", "1.8049 1.8049 0.0000"], "supercell_matrix": [[-3, 0, 3], [-3, 0, -3], [-3, -6, -3]], "nearest_image_Å": 10.8}, "run_times": ["a rough start in PBEsol or PBEsol+U, an HSE06 relaxation, and the couplings in HSE06 and then in the three other methods, in VASP (217 atoms): 2,319 s on 16 vCPUs (AMD EPYC)."]}